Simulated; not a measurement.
{"formula": "SrRu2Ga2B", "space_group": "P4/mmm", "property": "relaxed structure and formation energy", "method": {"name": "r²SCAN", "program": "dft", "known_error": "On alloys and other crystals with few anions or none in our tests, it missed measured formation enthalpies by 0.05 eV per atom and volumes by 1.5% on average. Its competing phases and elements may have used any of our builds. Put on one zero, their energies agreed within 0.13 meV per atom in nine of ten, but about one magnetic run in fifty ended in another state."}, "notes": ["A learned potential took the relaxation's first steps, and DFT finished it. No distortion of lower symmetry was looked for, except any that an order of spins or orbitals brings, so the crystal may be unstable against one.", "The hull is built from a list of measured and predicted phases of these elements, in the same method. Most of those were relaxed by a learned potential and then loosely by DFT, which in a few left the potential's cell as it was.", "In our tests the cohesive energies of 22 transition metals missed by 0.4 eV per atom on average, and a compound carries its elements' errors in proportion.", "The states at the Fermi level are averaged over about 0.1 eV.", "Our list of phases has no other structure of this formula, so none was compared."], "values": {"formation_energy_eV_per_atom": -0.519, "energy_above_hull_meV_per_atom": 0, "cohesive_energy_eV_per_atom": 4.89, "band_gap_eV": 0.0, "states_at_fermi_level_per_eV_per_atom": 0.36, "unenhanced_sommerfeld_coefficient_mJ_per_K2_per_mol_of_atoms": 0.85, "density_g_per_cm3": 7.29, "volume_Å3_per_atom": 16.71, "magnetic_order": "none", "dimensions_of_bonding": 3, "is_polar": false, "nearest_neighbours_Å": {"Ru–B": 2.1, "Ru–Ga": 2.56, "Sr–B": 2.84}, "neighbours": {"Sr": "2 B at 2.84 Å (180° apart), 8 Ga at 3.27 Å and 8 Ru at 3.54 Å", "Ru": "2 B at 2.10 Å (180° apart), 4 Ga at 2.56 Å, 4 Ru at 2.97 Å and 4 Sr at 3.54 Å", "Ga": "4 Ru at 2.56 Å, 2 Ga at 2.75 and 2.94 Å and 4 Sr at 3.27 Å", "B": "4 Ru at 2.10 Å and 2 Sr at 2.84 Å [BRu₄Sr₂ octahedron]"}, "lowest_mixture_of_other_formulas": [{"formula": "SrRu2Ga3", "space_group": "Cmcm", "share_of_atoms": 0.556, "formation_energy_eV_per_atom": -0.425, "structure_is_from": "OQMD"}, {"formula": "Sr2Ru7B8", "space_group": "P4_2/m", "share_of_atoms": 0.315, "formation_energy_eV_per_atom": -0.43, "structure_is_from": "the Materials Project"}, {"formula": "SrGa2", "space_group": "P6/mmm", "share_of_atoms": 0.083, "formation_energy_eV_per_atom": -0.602, "structure_is_from": "the Materials Project"}, {"formula": "SrRu2B2", "space_group": "I4/mmm", "share_of_atoms": 0.046, "formation_energy_eV_per_atom": -0.405, "structure_is_from": "Alexandria"}], "energy_above_that_mixture_meV_per_atom": -78}, "structure": {"cell": {"a": 4.198, "c": 5.689}, "sites": [["Sr", "1a", 0, 0, 0], ["Ru", "2e", 0, 0.5, 0.5], ["Ga", "2h", 0.5, 0.5, 0.2421], ["B", "1b", 0, 0, 0.5]], "relaxed_in": "r²SCAN", "before_relaxation": {"source": "a calculated one from the Alexandria database", "space_group": "P4/mmm", "cell": {"a": 4.223, "c": 5.741}, "sites": [["Sr", "1a", 0, 0, 0], ["Ru", "2e", 0, 0.5, 0.5], ["Ga", "2h", 0.5, 0.5, 0.2401], ["B", "1b", 0, 0, 0.5]]}}, "notes_on_the_results": {"notes": ["The formation energy is relative to fcc Sr (ferromagnetic in r²SCAN, unlike the real metal; the moments lower that metal by about 8 meV per Sr atom), hcp Ru, α-Ga and α-rhombohedral B.", "The relaxed crystal is itself among the listed phases, one from OQMD.", "No lower state came from starting with parallel or opposed spins."]}, "run_times": {"relaxation_and_ground_state": ["The learned potential PET-MAD, first guess at the structure, which DFT may not use (6 atoms): 11 s on 4 vCPUs (AMD EPYC).", "r²SCAN single point, 13 runs: from 5 s (6 atoms, 400 k-points, light settings) to 21 s (12 atoms, 196 k-points, spin-polarised, light settings) on 4 vCPUs (AMD EPYC), summing to 2.7 min.", "r²SCAN relaxation (6 atoms, 392 k-points, 5 steps): 14 s on 4 vCPUs (AMD EPYC).", "r²SCAN single point with band energies (6 atoms, 490 k-points, bands at 207 k-points): 12 s on 4 vCPUs (AMD EPYC).", "Together these used 13 vCPU-minutes."]}}